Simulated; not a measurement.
{"formula": "Ca8N4S", "space_group": "F-43m", "property": "electronic permittivity and Born charges", "method": {"name": "HSE06 perturbation theory, with the ions held, on the structure from r²SCAN", "program": "dft", "known_error": "In our tests of HSE06 on 19 crystals without moments, the electronic permittivity was typically 2% from the measured one, and at worst 35% too low."}, "notes": ["The indices and the reflectance, at normal incidence, hold well below the gap and above the vibrations, and the polarisability is by Clausius and Mossotti's relation.", "Tensors have x along a and y in the plane of a and b, and a Born tensor is that of the atom at its site's listed position, with a row for each direction of the field. An element's sites are numbered in the structure's order.", "The structure's stability wasn't tested in HSE06."], "caution": "Some of these results are doubtful; see the notes after them.", "values": {"electronic_permittivity": 6.93, "refractive_index": 2.63, "principal_refractive_indices": [2.633, 2.633, 2.633], "birefringence": 0.0, "reflectance_below_the_gap": 0.202, "electronic_polarisability_Å3_per_formula_unit": 46.3, "electronic_permittivity_tensor": [[6.93, 0, 0], [0, 6.93, 0], [0, 0, 6.93]], "born_charges_e": [{"site": "Ca1", "mean": 2.4, "tensor": [[2.4, -0.23, -0.23], [-0.23, 2.4, -0.23], [-0.23, -0.23, 2.4]]}, {"site": "Ca2", "mean": 1.57, "tensor": [[1.57, 0.28, 0.28], [0.28, 1.57, 0.28], [0.28, 0.28, 1.57]]}, {"site": "N", "mean": -3.21, "tensor": [[-3.21, 0.05, 0.05], [0.05, -3.21, 0.05], [0.05, 0.05, -3.21]]}, {"site": "S", "mean": -3.04}]}, "structure": {"cell": {"a": 10.53}, "sites": [["Ca", "16e", 0.1445, 0.1445, 0.1445], ["Ca", "16e", 0.6082, 0.6082, 0.6082], ["N", "16e", 0.376, 0.376, 0.376], ["S", "4a", 0, 0, 0]], "relaxed_in": "r²SCAN", "starting_structure": "a calculated one from the Alexandria database"}, "ground_state": {"method": "r²SCAN", "program": "dft", "energy_above_hull_meV_per_atom": 55, "magnetic_order": "none"}, "notes_on_the_results": {"notes": ["Where the gap without exact exchange is narrow or closed, as it is here, HSE06's electronic permittivity can be far off.", "The remaining notes are on the crystal's structure and ground state.", "At its size, the gap in r²SCAN is typically 20 to 40% too narrow, by our tests, and can be under half the real one."]}, "run_times": {"this_property": ["HSE06 single point (13 atoms, 3×3×3 k-mesh): 16 s on 16 vCPUs (Intel Xeon).", "HSE06 DFPT permittivity and Born charges with their ground state (13 atoms, 3×3×3 k-mesh, further k-points of its own for the field's response): 42 s on 32 vCPUs (AMD EPYC).", "Together these used 27 vCPU-minutes."]}}